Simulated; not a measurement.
{"formula": "Au5As", "space_group": "P4/mmm", "property": "plasma frequency and Fermi velocity", "method": {"name": "r²SCAN", "program": "The DFT code and BoltzTraP2 26.3.1", "known_error": "In our tests on 28 metals, its plasma frequencies missed the measured ones by 13% in the median and were mostly too high, most of all in the magnets Fe and FeSn, at 1.7 and 2.6 times the measured."}, "notes": ["BoltzTraP2 interpolated the bands from 200 irreducible k-points. The sums over the Fermi surface are at 300 K, without spin–orbit coupling. The plasma frequency is Drude's, unscreened. All electrons are taken to have one mean free path λ, which isn't calculated. Correlations that make electrons heavier are left out."], "structure": {"cell": {"a": 2.868, "c": 13.038}, "sites": [["Au", "1a", 0, 0, 0], ["Au", "2g", 0, 0, 0.3274], ["Au", "2h", 0.5, 0.5, 0.1627], ["As", "1d", 0.5, 0.5, 0.5]], "relaxed_in": "r²SCAN", "starting_structure": "a calculated one from the Alexandria database"}, "values": {"plasma_frequency_eV": 7.25, "rms_fermi_velocity_1e5_m_per_s": 11.3, "resistivity_times_mean_free_path_1e-16_ohm_m2": 11.1, "lowest_plasma_frequency_eV": 7.09, "highest_plasma_frequency_eV": 7.56, "resistivity_times_mean_free_path_along_best_axis_1e-16_ohm_m2": 11.0, "resistivity_times_mean_free_path_along_worst_axis_1e-16_ohm_m2": 11.4}, "ground_state": {"method": "r²SCAN", "program": "dft", "energy_above_hull_meV_per_atom": 136, "magnetic_order": "none"}, "notes_on_the_results": {"notes": ["The plasma frequency is 7.09 eV in the ab plane and 7.56 along c, with a root mean square of 7.25. On their own k-mesh, these sums have 0.28 states per eV and atom at the Fermi level.", "The resistivity times λ is 11.0 × 10⁻¹⁶ Ω m² in the ab plane and 11.4 along c, with a harmonic mean of 11.1."]}, "run_times": {"this_property": ["r²SCAN single point with band energies, 3 runs (6 atoms, 392 k-points): from 7 s (bands at 84 k-points) to 31 s (bands at 320 k-points) on 4 vCPUs, summing to 52 s.", "BoltzTraP2, band interpolation and Boltzmann transport, 2 runs (6 atoms, 5 bands): 13 s (84 irreducible k-points) and 16 s (200 irreducible k-points) on 4 vCPUs (Intel Xeon).", "Together these used 5.4 vCPU-minutes."]}}